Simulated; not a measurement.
{"formula": "Ca3RhZn2", "space_group": "Pnma", "property": "Bader charges", "method": {"name": "r²SCAN, with Bader's analysis of the density", "program": "our DFT code", "known_error": "In our tests on over 100 crystals, our DFT code's and VASP's mean charges of an element differed by 0.01 e in the median, and by about 0.3 e at most, in perchlorates, where our DFT code's match a calculation with all the electrons."}, "notes": ["Sites are numbered by element in the order of the structure's list, and are given only where an element's atoms differ by 0.05 e or more.", "A Bader charge is not an oxidation state: in a salt it's usually smaller, and in an alloy it also counts how the atoms share the space.", "Our own script averages the atoms' charges, and gives any maximum of the density on a bond between two like atoms of a non-metal or metalloid to those atoms.", "Electrons between the atoms, as in an electride, count as an atom's unless the density has a maximum there."], "structure": {"cell": {"a": 11.981, "b": 4.216, "c": 12.103}, "sites": [["Ca", "4c", 0.0538, 0.25, 0.126], ["Ca", "4c", 0.2223, 0.25, 0.7913], ["Ca", "4c", 0.3858, 0.25, 0.0489], ["Rh", "4c", 0.1242, 0.25, 0.3683], ["Zn", "4c", 0.2983, 0.25, 0.4852], ["Zn", "4c", 0.4761, 0.25, 0.8135]], "relaxed_in": "r²SCAN", "starting_structure": "a calculated one from the Alexandria database"}, "values": {"mean_charges_e": {"Ca": 1.3, "Rh": -1.69, "Zn": -1.11}, "charges_of_unlike_sites_e": {"Zn1": -1.39, "Zn2": -0.83}, "mean_basin_volumes_Å3": {"Ca": 16.7, "Rh": 32.0, "Zn": 35.4}}, "ground_state": {"method": "r²SCAN", "program": "our DFT code", "energy_above_hull_meV_per_atom": 0, "magnetic_order": "none"}, "run_times": {"this_property": ["Our DFT code, r²SCAN single point with Bader charges (24 atoms, 144 k-points): 25 s on 16 vCPUs (AMD EPYC)."]}}